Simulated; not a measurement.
{"formula": "Co4B6O13", "space_group": "I-43m", "property": "effective masses", "method": {"name": "r²SCAN+U without spin–orbit coupling or phonons, as the bare bands' conductivity masses, averaged over each edge's carriers at 300 K", "program": "The DFT code and BoltzTraP2 26.3.1"}, "notes": ["The distance to the next band is the least at one k-point, among the states within 0.1 eV of the edge.", "The masses are averaged over magnetic domains.", "The moments are held in their order, which a real crystal may have lost at 300 K. Another order, even of nearly the same energy, can halve or double a heavy mass.", "These masses can depend strongly on the U, and with the same U two codes differed by a quarter in one of our tests. Real carriers in such a crystal may hop as small polarons, which are left out.", "Coordinates of k are in the reciprocal axes of the conventional cell.", "The remaining notes are on the crystal's structure and ground state.", "In our tests on oxides, the gap in r²SCAN with a U missed measured ones by 0.5 eV on average, and was about as often too wide as too narrow.", "r²SCAN+U can choose the wrong magnetic order, or give one to a crystal that really has none."], "caution": "Some of these results are doubtful; see the notes after them.", "values": {"electron_mass_mₑ": 6.8, "electron_density_of_states_mass_mₑ": 3.9, "effective_density_of_conduction_states_at_300_K_per_cm3": 1.9e+20, "conduction_bottom_at": "Γ", "distance_to_the_next_conduction_band_of_its_spin_eV": 0.08, "hole_mass_mₑ": 13, "hole_density_of_states_mass_mₑ": 17, "effective_density_of_valence_states_at_300_K_per_cm3": 1.7e+21, "valence_top_at": "near k = (0.46, 0.08, 0.06)", "distance_to_the_next_valence_band_of_its_spin_eV": 0.0}, "structure": {"cell": {"a": 7.488}, "sites": [["Co", "8c", 0.1536, 0.1536, 0.1536], ["B", "12d", 0.25, 0.5, 0], ["O", "2a", 0, 0, 0], ["O", "24g", 0.1408, 0.1408, 0.4171]], "relaxed_in": "r²SCAN+U (U = 2.3 eV on Co)", "starting_structure": "a measured one from the Crystallography Open Database"}, "ground_state": {"method": "r²SCAN+U", "program": "dft", "energy_above_hull_meV_per_atom": 0, "magnetic_order": "antiferromagnetic"}, "notes_on_the_results": {"on_the_method": {"known_error": "We have no test on magnets or on bands as narrow as its electrons' and holes', whose masses depend strongly on the functional and the U, and whose real carriers often hop as small polarons."}}, "run_times": {"this_property": ["r²SCAN+U single point with band energies, 6 runs (23 atoms, 6×6×6 k-mesh, spin-polarised): from 38 s (bands at 1 k-point) to 2.4 min (bands at 320 k-points) on 16 vCPUs, summing to 8.0 min.", "BoltzTraP2, band interpolation and Boltzmann transport (23 atoms, 12 bands, 424 irreducible k-points): 9 s on 4 vCPUs (AMD EPYC).", "Together these used 2.1 vCPU-hours."]}}